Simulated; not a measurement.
{"formula": "YNi2Ge", "space_group": "Pnma", "property": "electric field gradients and quadrupole couplings", "method": {"name": "r²SCAN", "program": "our DFT code", "known_error": "In our tests on 74 crystals, 83 quadrupole couplings of various elements lay typically 10% from the measured ones, and within 25% four times in five, though small ones can be far off."}, "notes": ["The gradients are for atoms at rest. Vzz is the tensor's principal value of largest size. A coupling is the size of eQVzz/h, for the isotope's tabulated quadrupole moment Q (Stone, IAEA, INDC(NDS)-0833, 2021).", "The gradient at Ni is less sure than the known error says. In our repeats of gradients over 0.3 × 10²¹ V/m² that passed our other checks, our DFT code's and VASP's sizes differed by over a quarter at 17 of 48 sites of Ni and 12 of 44 of Ir, against 4% of all others."], "caution": "Some of these results are doubtful; see the notes after them.", "structure": {"cell": {"a": 7.124, "b": 6.433, "c": 5.483}, "sites": [["Y", "4c", 0.0319, 0.25, 0.1547], ["Ni", "8d", 0.1715, 0.0582, 0.5844], ["Ge", "4c", 0.375, 0.25, 0.8457]], "relaxed_in": "r²SCAN", "starting_structure": "a calculated one from the Alexandria database"}, "values": {"sites": {"Y": {"Vzz_1e21_V_per_m2": 5.52, "asymmetry": 0.56}, "Ni": {"Vzz_1e21_V_per_m2": -1.94, "asymmetry": 0.32, "isotope": "61Ni", "quadrupole_coupling_size_MHz": 7.59, "highest_NQR_line_MHz": 3.86}, "Ge": {"Vzz_1e21_V_per_m2": 4.33, "asymmetry": 0.81, "Vzz_axis": "at 67° to its shortest bond (to Ni)", "isotope": "73Ge", "quadrupole_coupling_size_MHz": 20.5, "highest_NQR_line_MHz": 3.23}}}, "ground_state": {"method": "r²SCAN", "program": "our DFT code", "energy_above_hull_meV_per_atom": 39, "magnetic_order": "none"}, "notes_on_the_results": {"notes": ["By Löwdin's projections, Ge's p orbital along the axis of Vzz holds 1.08 electrons, and the two across it 1.14 each on average. These counts move charge from anions to cations, so they compare only between sites with like neighbours, and to about 0.03 electron. In our tests an imbalance of under 0.2 electron followed the gradient poorly.", "At Y and Ni, a coarser mesh of k-points may change the gradient by up to a quarter, or by 0.04 × 10²¹ V/m² where it is small.", "Where the asymmetry is near 1, Vzz's sign and axis say little."]}, "run_times": {"this_property": ["Our DFT code, r²SCAN single point with electric field gradients, 2 runs (16 atoms): 9 s (360 k-points) and 51 s (756 k-points) on 16 vCPUs.", "Our DFT code, r²SCAN single point (16 atoms, 360 k-points): 38 s on 16 vCPUs (Intel Xeon).", "Together these used 26 vCPU-minutes."]}}